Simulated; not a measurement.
{"formula": "Bi6MgO8(SO4)2", "space_group": "C2", "property": "point defect", "of": {"defect": "Al on Mg's site"}, "method": {"name": "r²SCAN supercell at one k-point, searched from several starting structures in PBEsol, corrected for its size, and set against HSE06's band edges", "program": "VASP 6.6.1, with our DFT code for the band edges and the permittivity, and pydefect 0.10.1 for the correction"}, "notes": ["Charges from +1 to −1 were calculated, in a supercell of 75 atoms whose images lie 11.3 Å apart. There, at one mean-value k-point, away from Γ, VASP relaxed eleven defect structures with PBEsol, and then, with r²SCAN, the best at each charge that the defect held. A relaxation stops, often at its first step in the second functional, once it is predicted to gain under 4 meV more in the first or 8 meV in the second, and that gain is counted. One that runs out of steps may have up to 50 meV left. The size correction (after Kumagai and Oba) uses a static permittivity of 13 to 28 by axis.", "The remaining notes are on the crystal's structure and ground state.", "With spin–orbit coupling a gap in r²SCAN is usually too narrow, so it needn't be nearer the real one than the gap without."], "caution": "Some of these results are doubtful; see the notes after them.", "values": {"host_band_gap_eV": 4.3, "stable_charges": [1, 0, -1], "transition_levels": [{"charges": "+1/0", "above_valence_band_eV": 3.79, "below_conduction_band_eV": 0.51, "kind": "electron localised at the defect"}, {"charges": "0/-1", "above_valence_band_eV": 3.92, "below_conduction_band_eV": 0.38}], "formation_energy_with_fermi_level_at_valence_band_top_eV": {"+1": -2.12, "0": 1.67, "-1": 5.59}, "formation_energy_with_fermi_level_in_mid_gap_eV": 0.03, "growth_for_these_energies": {"favours_the_defect": "most", "chemical_potentials_from_elements_at_0_K_eV": {"Al": -5.32, "Mg": -4.65}, "in_equilibrium_with": ["solid Bi₁₄O₂₀(SO₄) from the Materials Project", "solid Bi₂O₂(SO₄) from OQMD", "solid Bi₂Al₄O₉ from the Materials Project", "solid Bi₂O₂S from the Materials Project"]}, "unpaired_electrons": {"+1": 0, "0": 1, "-1": 0}, "capture_of_a_carrier": {"charge_before": 0, "captures": "hole", "zero_phonon_line_eV": 3.79, "relaxation_energy_eV": 1.42, "mean_phonon_energy_meV": 42, "huang_rhys_factor": null, "classical_barrier_to_nonradiative_capture_eV": 0.99, "emission_peak_if_radiative_eV": 2.37, "emission_width_at_300_K_eV": 0.7}}, "structure": {"cell": {"a": 15.557, "b": 5.543, "c": 11.347, "beta": 131.85}, "sites": [["Bi", "4c", 0.0221, 0, 0.6947], ["Bi", "4c", 0.1535, 0.5054, 0.6457], ["Bi", "4c", 0.1608, 0.5787, 0.9906], ["Mg", "2a", 0, 0.9898, 0], ["S", "4c", 0.142, 0.4674, 0.2733], ["O", "2b", 0, 0.2774, 0.5], ["O", "2b", 0, 0.7558, 0.5], ["O", "4c", 0.0696, 0.4965, 0.3145], ["O", "4c", 0.093, 0.9313, 0.9436], ["O", "4c", 0.1061, 0.2437, 0.1776], ["O", "4c", 0.1192, 0.6775, 0.1723], ["O", "4c", 0.1622, 0.7286, 0.8111], ["O", "4c", 0.1729, 0.2339, 0.8141], ["O", "4c", 0.2348, 0.9551, 0.5871]], "relaxed_in": "r²SCAN", "starting_structure": "a guess, made by putting other elements into another crystal's structure, and relaxing or resizing it with learned potentials"}, "ground_state": {"method": "r²SCAN", "program": "our DFT code", "energy_above_hull_meV_per_atom": 0, "magnetic_order": "none"}, "notes_on_the_results": {"notes": ["Aligned by the mean electrostatic potential, HSE06's valence-band top lies 0.55 eV below r²SCAN's, and its conduction-band bottom 0.23 eV above r²SCAN's, whose gap is 3.52 eV with the supercell's settings. These values leave out spin–orbit coupling, which narrows the ground state's gap by 0.33 eV. Unless it is said below, a deep level stays put while those edges move, so its depth changes by that edge's shift.", "At the level (+1/0) the electron is localised on a single Bi (one with 4 O neighbours). Its energy is taken from the orbital that it fills, in the distorted cell with that orbital empty, since r²SCAN would spread it out, and moves with the conduction-band bottom from r²SCAN to HSE06.", "At a charge of +1, it has 6 O at 1.77 to 2.30 Å, where Mg had 6 O at 1.96 to 2.33 Å. At a charge of −1, it has 4 O at 1.72 to 1.82 Å, where Mg had 6 O at 1.96 to 2.33 Å (of which 2 O are now 2.98 to 3.08 Å away), and lies 0.5 Å off the site, and one O atom has moved 0.9 Å off its site. At a charge of 0 the defect has the localised electron. 68% of its orbital is on one Bi, with 9% on one O nearby. The Bi's 4 bonds to O, of 2.18 to 2.58 Å, change by between −0.03 and +0.60 Å. The Bi moves 0.33 Å relative to those neighbours. Farther out, two O at 2.89 to 4.96 Å move most, by 0.58 to 0.63 Å.", "At a charge of 0 the defect can capture a hole from the valence-band top, which frees 3.79 eV. The atoms then move, by 9.1 amu^½ Å in mass-weighted distance, and give 1.42 eV to phonons, so the emission peaks at 2.37 eV. Of that relaxation, 0.38 eV is the correction for the cell's size, mostly for the ions' polarisation beyond it. The motion and its forces are only those within the cell. By the forces that set off that motion, the phonons' mean energy is 42 meV, and so the Huang–Rhys factor is 34. That makes the band 0.57 eV wide at half its height in the cold, and 0.70 eV at 300 K. The two states' parabolas cross 0.99 eV up, which is the classical barrier to capture without light. Any error in HSE06's gap passes into these energies. Stiff modes rule the phonons' mean energy, and far softer ones the atoms' motion, so that Huang–Rhys factor can't be trusted. The hole is taken from its band's edge, though by this method it first traps itself in this crystal, by 0.67 eV, which would lower the zero-phonon line by as much. In our tests in GaN, this method's emission peaks were 0.15 to 0.9 eV too low.", "At a charge of −1 the extra electrons spread widely from each of the search's usual starting structures that settled in PBEsol, whose conduction band lies too low. So four distorted starting structures were relaxed again at a k-point where that band lies 0.24 eV higher. The lowest structure that kept those electrons localised was relaxed in r²SCAN at the usual k-point, and kept them there too.", "By this method an electron also traps itself in the perfect crystal, by 0.18 eV, so no more than the rest of its depth binds it to the defect.", "O₂ is taken as no richer than at 1000 K and 1 bar, and all else is at 0 K. With the Fermi level less than 2.12 eV above the valence-band top its energy is below zero, so it would form until it had pushed the Fermi level back.", "The charge 0 is stable by only 0.06 eV, which is within this method's error, so it may not be stable at all. Only the nearest neighbours are listed, so longer bonds may be left out. In such a compound of Bi, HSE06's gap may be too wide as well as too narrow, and the levels' depths err with it. The edges' error also passes into the formation energies of charged states, and of those with a shallow or localised carrier.", "The remaining notes are on the crystal's structure and ground state.", "Without spin–orbit coupling, a wide gap in r²SCAN of an oxide of Bi is typically within about 10% of the measured edge of absorption."], "on_the_method": {"known_error": "Twenty donors' levels were 0.15 eV from measured ones on average, but the seven deeper than 0.1 eV were 0.4 off and the worst 1.4; formation energies were 0.5 eV off for Schottky and Frenkel pairs, nearly all in halides, and a like calculation of neutral oxygen vacancies was 0.8 eV off."}}, "run_times": {"this_property": ["Our DFT code, r²SCAN single point (25 atoms, 24 k-points): 19 s on 4 vCPUs (Intel Xeon).", "Our DFT code, HSE06 single point with band energies (25 atoms, 24 k-points, bands at 1 k-point): 2.5 min on 16 vCPUs (Intel Xeon).", "Our DFT code, r²SCAN single point with band energies (25 atoms, 72 k-points, bands at 4 k-points): 15 s on 16 vCPUs (Intel Xeon).", "Our DFT code, r²SCAN DFPT Γ-point phonons, permittivity and Born charges with their ground state (25 atoms, 24 k-points, further k-points of its own for the field's response): 2.3 min on 16 vCPUs (Intel Xeon).", "pydefect, finite-size charge corrections, 18 runs: 2 to 4 s each on 4 vCPUs (AMD EPYC), summing to 49 s.", "Its runs, timed or not, include those on the perfect crystal, and any on an element, but not those behind its hull of competing phases."]}}